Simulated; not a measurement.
{"formula": "CsCu2BrCl2", "space_group": "P2_1/m", "property": "effective masses", "method": {"name": "r²SCAN+rVV10 without spin–orbit coupling or phonons, as the bare bands' conductivity masses, averaged over each edge's carriers at 300 K", "program": "The DFT code and BoltzTraP2 26.3.1", "known_error": "We have no test on bands as narrow as its holes', whose masses depend strongly on the functional, and whose real carriers often hop as small polarons, while in our tests the electrons' masses of 12 semiconductors were 8% off HSE06's."}, "notes": ["A carrier's mass is the harmonic mean over directions.", "The distance to the next band is the least at one k-point, among the states within 0.1 eV of the edge.", "A density-of-states mass gives the effective density of states at 300 K, and can lie under the conductivity mass where a band isn't parabolic.", "The remaining notes are on the crystal's structure and ground state.", "r²SCAN binds monovalent Cu in halides too weakly against divalent Cu and the metal, by 0.3 to 0.5 eV for each Cu atom in our tests against measurement. So it makes the real CuCl, CuBr and CuI unstable, and halides with less Cu too stable.", "r²SCAN+rVV10 puts Cu's and Ag's filled d levels too high, so such a compound's gap is typically 1 to 2 eV too narrow, and can close."], "values": {"electron_mass_mₑ": 0.43, "electron_masses_by_direction_mₑ": {"at 2° from a": 0.4, "along b": 0.44, "at 2° from the normal to the ab plane": 0.46}, "electron_density_of_states_mass_mₑ": 0.42, "effective_density_of_conduction_states_at_300_K_per_cm3": 6.8e+18, "conduction_bottom_at": "Γ", "distance_to_the_next_conduction_band_eV": 1.6, "hole_mass_mₑ": 6.9, "hole_masses_by_direction_mₑ": {"at 7° from c": 4.3, "along b": 7.9, "at 7° from the normal to the bc plane": 12}, "hole_density_of_states_mass_mₑ": 5.5, "effective_density_of_valence_states_at_300_K_per_cm3": 3.2e+20, "valence_top_at": "Γ", "distance_to_the_next_valence_band_eV": 0.0}, "structure": {"cell": {"a": 7.528, "b": 5.697, "c": 7.452, "beta": 107}, "sites": [["Cs", "2e", 0.1583, 0.25, 0.3191], ["Cu", "4f", 0.379, 0.0227, 0.8386], ["Br", "2e", 0.6686, 0.25, 0.8989], ["Cl", "2e", 0.1137, 0.25, 0.7917], ["Cl", "2e", 0.6463, 0.25, 0.3955]], "relaxed_in": "r²SCAN+rVV10", "starting_structure": "a calculated one from the Open Quantum Materials Database"}, "ground_state": {"method": "r²SCAN+rVV10", "program": "dft", "energy_above_hull_meV_per_atom": 12, "magnetic_order": "none"}, "run_times": {"this_property": ["r²SCAN+rVV10 single point with band energies, 6 runs (12 atoms, 36 k-points): from 8 s (bands at 148 k-points) to 31 s (bands at 320 k-points) on 16 vCPUs (Intel Xeon), summing to 91 s.", "BoltzTraP2, band interpolation and Boltzmann transport (12 atoms, 9 bands, 464 irreducible k-points): 21 s on 4 vCPUs (AMD EPYC).", "Together these used 26 vCPU-minutes."]}}